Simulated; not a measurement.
{"formula": "CrMn2Co", "space_group": "Fm-3m", "property": "optical response and colour of a metal", "method": {"name": "r²SCAN", "program": "dft", "known_error": "In our tests on 21 metals, its reflectance near 633 nm missed the measured one by 4 percentage points in the median, but by 19 to 28 in copper, TiN and AuAl₂, and in an earlier test by 38 in VN."}, "notes": ["The spectrum is that of independent particles, without local fields or spin–orbit coupling. The free electrons' damping isn't calculated, but taken as 0.1 eV. The transitions between bands are smeared by 0.1 eV, and their lifetimes, which would smooth peaks and dips, are left out.", "A reflectance is a flat surface's at normal incidence, and the colour is that of its mirror reflection in daylight. They and ε are means over polarisations. The film is free-standing and has that mean ε, and the sunlight is AM1.5G. The sphere is far smaller than the wavelength, and a value for a range is a mean over photon energy.", "These are the figures of the magnetic order that is given, and can change much with that order. The plasma energy and colour can be far off if the moments are false.", "The lowest plasmon is taken as the first energy at which ε₁ rises through zero with an ε₂ under 2, or under 5 if that zero is sharp. The strongest peak of energy loss can lie far higher. Over 8 eV ε₁ often grazes zero, so the plasmon can be many eV wide, and another zero could have counted. Its energy hasn't been tested against measurement.", "The remaining notes are on the crystal's structure and ground state.", "r²SCAN puts the magnetic metals Cr, Fe and Co too low in energy beside many of their compounds, so one that has been made can seem unstable, most of all where that element is among its competing phases.", "r²SCAN can give a metal moments that are too large, or that the real one lacks, and can choose the wrong order.", "r²SCAN's large moments on Mn made several metals' volumes over 5% too large in our tests."], "structure": {"cell": {"a": 5.88}, "sites": [["Cr", "4a", 0, 0, 0], ["Mn", "8c", 0.25, 0.25, 0.25], ["Co", "4b", 0.5, 0.5, 0.5]], "relaxed_in": "r²SCAN", "starting_structure": "a calculated one from the Open Quantum Materials Database"}, "values": {"unscreened_plasma_energy_of_free_electrons_eV": 3.65, "lowest_plasmon_eV": 15.21, "interband_onset_eV": null, "reflectance_percent": {"450 nm": 56, "550 nm": 55, "633 nm": 55, "650 nm": 54}, "permittivity_at_633_nm": {"ε1": 17, "ε2": 28}, "interband_ε2": {"0.5 eV": 25, "0.75 eV": 14, "1 eV": 11, "1.25 eV": 9.3, "1.5 eV": 14, "2 eV": 28, "3 eV": 23, "5 eV": 8.8}, "colour_CIELAB": {"L*": 79, "a*": 0, "b*": -1, "C*": 1}, "sunlight_absorbed_by_an_opaque_piece_percent": 48, "daylight_through_a_10_nm_film_percent": 15, "absorption_of_a_small_sphere_in_water_um2_per_um3": {"400 to 700 nm": 8.4, "700 to 1350 nm": 3.7}, "mean_interband_ε2_from_800_to_2500_nm": 13}, "ground_state": {"method": "r²SCAN", "program": "dft", "energy_above_hull_meV_per_atom": 2, "magnetic_order": "ferrimagnetic"}, "notes_on_the_results": {"notes": ["The mean ε₁ first rises through zero at 0.88 eV, but with an ε₂ of 13 that is too damped to count as a plasmon. The lowest zero that is sharp, or has little loss, is the plasmon at 15.21 eV.", "Up to 8 eV, the mean ε₂ of the transitions between bands has local peaks of 28 at 2.2 eV and 4.5 at 7.6 eV. It is already over 1 at 0.3 eV, the lowest energy that is looked at, so no onset is given. A clear window, in which it stays under 1 just above the plasmon, is looked for only where the plasmon lies under 5 eV.", "Between 0.5 and 5 eV, a small sphere of it in water absorbs with its most prominent peak at 0.89 eV, where its cross-section for each volume is 6.6 μm² per μm³ and ε is 0.35 + 13i. By 5 eV that cross-section has risen further, to 57. The sphere's plasmon needs ε₁ near −3.5 and a small ε₂."]}, "run_times": {"this_property": ["r²SCAN single point with independent-particle optics (4 atoms, 16×16×16 k-mesh, 72 bands, k·p interpolation between the k-points, spin-polarised): 83 s on 4 vCPUs (AMD EPYC)."]}}